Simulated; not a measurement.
{"case": "F as an interstitial at the interface of Ti(0001) on 4H-SiC(0001)", "method": "The results below are calculated by density functional theory, and not measured. Each follows the name of its functional. The learned potential PET-MAD relaxed 145 starting structures. From its lowest, the roomiest holes and displacements of the best, r²SCAN in our DFT code (PAW, 500 eV, Gaussian smearing of 0.1 eV) relaxed 21 to 0.02 eV/Å on a shifted 4×4 k-mesh, and gave the listed sites' values on 8×8. The slab has a dipole correction. Its two ends are held, at the distance that PET-MAD's relaxation or else the clean cell gave, unless r²SCAN's stress across it was over 0.3 GPa and so reset that. HSE06, also in our DFT code, ran on the whole cell at r²SCAN's structures. Its value is its difference from r²SCAN on 5×5, added to r²SCAN's. Taking that on 4×4 instead moves the energies and shifts that are given by up to 0.01 eV. For 3 of HSE06's sites our DFT code warned that a state with a gap or unpaired electrons might lie lower, which wasn't pursued. Band edges are the bulk crystal's in the same functional, placed in the cell by the potential at its atoms. For the lower density, only each region's lowest site, and any undistorted rival of a distorted one, were relaxed again by r²SCAN in a wider cell, with spin where they had it and values on 3×3. The meshes leave a change of under about 0.03 eV between the densities unresolved. A site has spin only where a moment is given. Nothing has spin–orbit coupling.", "check_against_measurements": "Too few measurements were found to check this method on compounds: r²SCAN missed 5 measured shifts of the barrier, all but one by hydrogen at an unknown density, by 0.06 eV (root mean square), against 0.14 eV for guessing no change. At contacts on Si and Ge the same method failed its checks of both segregation energies and shifts. No measurement tested a segregation or partition energy at a contact on a compound, which site is lowest, the barriers themselves, or any value in HSE06 or at the lower density.", "numerical_checks": "In 24 cases at contacts, r²SCAN single points in VASP came within 0.08 eV of our DFT code's for one segregation energy each and any shift, and a finer k-mesh moved those by up to 0.04 eV. A longer search found no lower site for that energy but for a form of Se in Si that only a dense sheet can take. A slab thinner by a fifth moved four dopants' energies at one contact by up to 0.07 eV from the semiconductor's interior and 0.13 eV from the metal's.", "limits": "This is one ordered interface at 0 K, with one dopant atom in each cell. It has no steps, dislocations, vacancies, clusters or second phases, which can dominate a real sample, and nothing tests whether so much of the dopant would dissolve.", "interface": "Calculated figures here are r²SCAN's, unless another method is named. Ti (hcp, space group P6_3/mmc, with a = 2.93 and c = 4.64 Å before straining) is laid with its (0001) face on 4H-SiC(0001), and its [1 0 −1 0] direction along the semiconductor's [1 0 −1 0]. The semiconductor has r²SCAN's own lattice, and the contact is strained to fit it, by +4.9% both along that direction and across it. That leaves it under a mean tension of 5.9 GPa, which a relaxed film lacks. That stress lowers a dopant's energy inside the contact by about 0.18 eV for each 5 Å³ that it adds, and does the opposite for one that shrinks the crystal. This orientation was picked because it fits a small cell, and needn't be the one in which a real film grows. The 4H-SiC ends in a plane of 4 Si. The next plane has 4 Ti, and the one over it 4 Ti. The bonds from the semiconductor to the contact, up to 1.2 times the sum of the covalent radii, are 12 Si–Ti of 2.66 Å and 4 C–Ti of 2.61 Å. The slab has 23 Å of the semiconductor under 16 Å of the contact. The contact's far face is held on the strained crystal's sites, and is covered by 4 hydrogen atoms, since it turned magnetic when bare. Hydrogen closes every bond of the semiconductor's far face. A thick or doped crystal would screen the semiconductor's polarisation, but this slab doesn't, so an electron's energy falls by 0.025 eV for each Å of depth. The learned potential PET-MAD searched over where the contact begins and how the two lie, with single atoms of Ti added or removed, and r²SCAN relaxed 3 of its lowest structures. The lowest of those was taken. Short anneals with that potential then found no lower arrangement of the same atoms. The search may have missed a lower structure, and kept only abrupt ones, so any mixing or further reaction of the two crystals is left out. The structure wasn't compared with a measured one.", "definitions": "The segregation energy is that of the cell with F on the lowest site found at the interface, less that with it on the lowest found in one side's interior, both as an interstitial. It is negative where the dopant prefers the interface, which reaches from about 2.6 Å under the boundary to 4.3 Å over it. The boundary is the height at which 4H-SiC, below, meets Ti. The energies in sites count from that lowest site at the interface. Every cell is neutral and has one dopant, so in an interior too the dopants form a sheet. Its carriers can pass to the other side, 1 to 2 nm away, so that reference isn't a bulk crystal's at a set Fermi level. The shift is the doped cell's barrier for electrons less the clean cell's, from the electrostatic potential at the deep atoms of each side, so that it includes any band bending in the first 1 to 2 nm. The barrier for holes changes by as much the other way. A barrier lies between the Fermi level and a band edge of bulk 4H-SiC, and is negative where the Fermi level is in that band. F was also tried in place of Ti, with DFT only where the potential put that near the lowest. Sites that replace different atoms are compared at the chemical potentials that the crystals SiC and Ti set. It wasn't tried in place of C or Si, where it may lie lower.", "warnings": ["In r²SCAN the fit leaves Ti under a mean tension of 5.9 GPa, which can move a misfitting dopant's energy there by tenths of an eV from a relaxed film's.", "Inside 4H-SiC the dopant trades some charge with Ti, which lowers that reference by an amount that depends on its depth and density.", "Some of these results are doubtful; see the notes after them."], "dopant_density_in_1e14_per_cm2": 3.05, "segregation_energy_eV": {"from the interior of 4H-SiC": {"r2SCAN": -6.15, "HSE06": -6.15}, "from the interior of Ti": {"r2SCAN": -0.16, "HSE06": -0.19}}, "electron_barrier_shift_eV": {"r2SCAN": 0.01, "HSE06": 0.0}, "lowest_site_at_the_interface": {"relaxed_in": "r2SCAN", "place": "the interface", "sort": "as an interstitial", "height_over_the_boundary_A": 4.3, "neighbours": "6 Ti at 2.20 to 2.21 Å"}, "partition_energy_eV": {"inside Ti less inside 4H-SiC": {"r2SCAN": -5.99, "HSE06": -5.96}}, "barriers_eV": {"r2SCAN": {"clean": {"for electrons": 0.95, "for holes": 1.65}, "doped": {"for electrons": 0.96, "for holes": 1.64}}, "HSE06": {"clean": {"for electrons": 1.06, "for holes": 2.08}, "doped": {"for electrons": 1.06, "for holes": 2.08}}}, "at_a_lower_density_in_r2SCAN": {"dopant_density_in_1e14_per_cm2": 0.76, "segregation_energy_eV": {"from the interior of 4H-SiC": -5.11, "from the interior of Ti": -0.17}, "electron_barrier_shift_eV": 0.01, "neighbours_at_the_interface": "6 Ti at 2.19 to 2.20 Å"}, "sites": [{"relaxed_in": "r2SCAN", "place": "the interior of 4H-SiC", "sort": "as an interstitial", "height_over_the_boundary_A": -15.4, "neighbours": "3 Si at 1.88 Å", "counts_as_the_interface": false, "energy_eV": {"r2SCAN": 6.15, "HSE06": 6.15}, "raises_the_upper_ends_levels_against_the_lowers_by_eV": {"r2SCAN": -2.19}}, {"relaxed_in": "r2SCAN", "place": "the interface", "sort": "as an interstitial", "height_over_the_boundary_A": 1.5, "neighbours": "4 Ti at 1.97 to 1.99 Å", "counts_as_the_interface": true, "energy_eV": {"r2SCAN": 1.22}, "electron_barrier_shift_eV": {"r2SCAN": -0.03}}, {"relaxed_in": "r2SCAN", "place": "the interface", "sort": "as an interstitial", "height_over_the_boundary_A": 2.2, "neighbours": "6 Ti at 2.16 to 2.20 Å", "counts_as_the_interface": true, "energy_eV": {"r2SCAN": 0.33}, "electron_barrier_shift_eV": {"r2SCAN": -0.11}}, {"relaxed_in": "r2SCAN", "place": "the interface", "sort": "as an interstitial", "height_over_the_boundary_A": 3.0, "neighbours": "4 Ti at 1.97 to 2.10 Å", "counts_as_the_interface": true, "energy_eV": {"r2SCAN": 0.67}, "electron_barrier_shift_eV": {"r2SCAN": -0.01}}, {"relaxed_in": "r2SCAN", "place": "the interface", "sort": "as an interstitial", "height_over_the_boundary_A": 4.3, "neighbours": "6 Ti at 2.20 to 2.21 Å", "counts_as_the_interface": true, "energy_eV": {"r2SCAN": 0.0, "HSE06": 0.0}, "electron_barrier_shift_eV": {"r2SCAN": 0.01, "HSE06": 0.0}}, {"relaxed_in": "r2SCAN", "place": "the interior of Ti", "sort": "as an interstitial", "height_over_the_boundary_A": 8.8, "neighbours": "6 Ti at 2.20 Å", "counts_as_the_interface": false, "energy_eV": {"r2SCAN": 0.17}}, {"relaxed_in": "r2SCAN", "place": "the interior of Ti", "sort": "as an interstitial", "height_over_the_boundary_A": 11.0, "neighbours": "6 Ti at 2.19 to 2.21 Å", "counts_as_the_interface": false, "energy_eV": {"r2SCAN": 0.16, "HSE06": 0.19}}], "change_in_an_electrons_potential_energy": {"about": "In r²SCAN, with the dopant on that lowest site: the median over the other atoms in slices of 4 Å, against the deep atoms of 4H-SiC.", "height_over_the_boundary_A": [-24, -22, -18, -14, -10, -6, -2, 2, 7, 10, 13, 17], "eV": [0.0, 0.0, 0.0, 0.0, 0.0, 0.0, 0.0, -0.05, -0.05, -0.01, -0.01, -0.01]}, "structures": {"about": "Cartesian positions in Å, both relaxed in r²SCAN. The doped one has the lowest site at the interface, and began from PET-MAD's relaxed structure. Atoms count from 1.", "cell": [[6.1552, 0.0, 0.0], [-3.0776, 5.3306, 0.0], [0.0, 0.0, 55.9466]], "boundary_z": 31.84, "held_atoms": [1, 2, 9, 10, 17, 18, 25, 26, 33, 34, 35, 36, 100, 101, 105, 106, 110, 111, 115, 116, 117, 118, 119, 120], "clean": ["C 6.144 0.008 7.600", "Si 1.528 4.450 8.190", "C 1.528 4.450 10.075", "Si -0.011 3.562 10.710", "C -0.011 3.562 12.601", "Si 1.528 4.450 13.229", "C 1.528 4.450 15.113", "Si 6.144 0.008 15.748", "C 4.606 2.673 7.600", "Si 3.067 1.785 8.190", "C 3.067 1.785 10.075", "Si 1.528 0.896 10.710", "C 1.528 0.897 12.601", "Si 3.067 1.785 13.229", "C 3.067 1.785 15.113", "Si 4.606 2.674 15.748", "C 3.067 0.008 7.600", "Si -1.550 4.450 8.190", "C -1.550 4.450 10.075", "Si 3.067 3.562 10.710", "C 3.067 3.562 12.601", "Si -1.550 4.450 13.229", "C -1.550 4.450 15.113", "Si 3.067 0.008 15.748", "C 1.528 2.673 7.600", "Si -0.011 1.785 8.190", "C -0.011 1.785 10.075", "Si 4.606 0.896 10.710", "C 4.606 0.897 12.601", "Si -0.011 1.785 13.229", "C -0.011 1.785 15.113", "Si 1.528 2.674 15.748", "H 6.144 0.008 6.500", "H 4.606 2.673 6.500", "H 3.067 0.008 6.500", "H 1.528 2.673 6.500", "C 6.145 0.009 17.639", "Si 1.528 4.451 18.267", "C 1.529 4.451 20.152", "Si -0.010 3.562 20.786", "C 4.606 2.674 17.639", "Si 3.067 1.785 18.267", "C 3.067 1.786 20.152", "Si 1.529 0.897 20.786", "C 3.067 0.008 17.639", "Si -1.549 4.451 18.267", "C -1.549 4.451 20.152", "Si 3.067 3.562 20.786", "C 1.528 2.674 17.639", "Si -0.011 1.785 18.267", "C -0.010 1.786 20.152", "Si 4.606 0.897 20.786", "C -0.010 3.562 22.677", "Si 1.529 4.451 23.305", "C 1.530 4.451 25.190", "Si 6.146 0.009 25.825", "C 6.147 0.009 27.717", "Si 1.531 4.451 28.342", "C 1.532 4.451 30.221", "Si -0.007 3.562 30.856", "C 4.607 0.897 22.677", "Si -0.010 1.786 23.305", "C -0.009 1.786 25.190", "Si 1.530 2.674 25.825", "C 1.530 2.674 27.717", "Si -0.008 1.786 28.342", "C -0.007 1.786 30.221", "Si 4.610 0.897 30.856", "Ti 4.614 2.675 35.059", "Ti 3.082 1.785 37.312", "Ti -1.547 4.452 32.831", "Ti 3.076 0.009 35.059", "Ti -1.534 4.451 37.312", "Ti -0.008 1.787 32.831", "C 3.068 3.562 22.677", "Si -1.549 4.451 23.305", "C -1.548 4.451 25.190", "Si 3.068 0.009 25.825", "C 3.069 0.009 27.717", "Si -1.547 4.451 28.342", "C -1.546 4.451 30.221", "Si 3.071 3.562 30.856", "C 1.529 0.897 22.677", "Si 3.068 1.786 23.305", "C 3.068 1.786 25.190", "Si 4.607 2.674 25.825", "C 4.608 2.674 27.717", "Si 3.069 1.786 28.342", "C 3.071 1.786 30.221", "Si 1.532 0.897 30.856", "Ti 1.537 2.675 35.059", "Ti 0.005 1.785 37.312", "Ti 1.531 4.452 32.831", "Ti 6.153 0.009 35.059", "Ti 1.543 4.451 37.312", "Ti 3.069 1.787 32.831", "Ti 0.003 0.012 39.539", "Ti 1.542 4.457 41.777", "Ti -0.004 0.022 43.997", "Ti 1.534 4.468 46.282", "Ti -0.005 0.026 48.515", "Ti -1.536 2.678 39.539", "Ti 3.081 1.792 41.777", "Ti -1.543 2.688 43.997", "Ti 3.073 1.803 46.282", "Ti -1.544 2.692 48.515", "Ti 3.080 0.012 39.539", "Ti -1.536 4.457 41.777", "Ti 3.073 0.022 43.997", "Ti -1.544 4.468 46.282", "Ti 3.073 0.026 48.515", "Ti 1.542 2.678 39.539", "Ti 0.003 1.792 41.777", "Ti 1.535 2.688 43.997", "Ti -0.005 1.803 46.282", "Ti 1.534 2.692 48.515", "H 3.073 3.580 49.447", "H 4.612 0.915 49.447", "H -0.005 3.580 49.447", "H 1.534 0.915 49.447"], "doped": ["C 6.144 0.008 7.438", "Si 1.528 4.450 8.028", "C 1.529 4.449 9.913", "Si -0.010 3.560 10.548", "C -0.010 3.559 12.439", "Si 1.529 4.447 13.067", "C 1.529 4.446 14.952", "Si 6.146 0.004 15.587", "C 4.606 2.673 7.438", "Si 3.067 1.785 8.028", "C 3.067 1.784 9.913", "Si 1.529 0.895 10.548", "C 1.529 0.894 12.439", "Si 3.068 1.782 13.067", "C 3.068 1.781 14.952", "Si 4.607 2.669 15.587", "C 3.067 0.008 7.438", "Si -1.550 4.450 8.028", "C -1.549 4.449 9.913", "Si 3.067 3.560 10.548", "C 3.068 3.559 12.440", "Si -1.548 4.447 13.067", "C -1.548 4.446 14.952", "Si 3.068 0.004 15.587", "C 1.528 2.673 7.438", "Si -0.011 1.785 8.028", "C -0.010 1.784 9.913", "Si 4.606 0.895 10.548", "C 4.607 0.894 12.440", "Si -0.010 1.782 13.067", "C -0.009 1.781 14.952", "Si 1.530 2.669 15.587", "H 6.144 0.008 6.338", "H 4.606 2.673 6.338", "H 3.067 0.008 6.338", "H 1.528 2.673 6.338", "C 6.146 0.003 17.479", "Si 1.530 4.445 18.107", "C 1.531 4.444 19.992", "Si -0.008 3.555 20.626", "C 4.608 2.668 17.479", "Si 3.069 1.780 18.106", "C 3.069 1.778 19.992", "Si 1.531 0.890 20.626", "C 3.069 0.003 17.479", "Si -1.548 4.445 18.107", "C -1.547 4.444 19.992", "Si 3.070 3.555 20.626", "C 1.530 2.668 17.479", "Si -0.009 1.780 18.106", "C -0.008 1.778 19.992", "Si 4.608 0.890 20.626", "C -0.007 3.554 22.518", "Si 1.531 4.442 23.146", "C 1.532 4.442 25.031", "Si 6.149 0.000 25.666", "C 6.149 0.001 27.559", "Si 1.532 4.444 28.183", "C 1.532 4.445 30.062", "Si -0.006 3.557 30.704", "C 4.609 0.889 22.518", "Si -0.007 1.777 23.146", "C -0.007 1.777 25.031", "Si 1.533 2.665 25.666", "C 1.533 2.667 27.559", "Si -0.006 1.779 28.183", "C -0.005 1.781 30.062", "Si 4.616 0.889 30.696", "Ti 4.558 2.637 34.885", "Ti 3.083 1.781 37.275", "Ti -1.553 4.450 32.689", "Ti 3.072 0.071 34.884", "Ti -1.591 4.479 37.326", "Ti -0.004 1.774 32.690", "C 3.070 3.554 22.518", "Si -1.546 4.442 23.146", "C -1.545 4.442 25.031", "Si 3.071 0.001 25.666", "C 3.071 0.002 27.559", "Si -1.544 4.444 28.183", "C -1.543 4.445 30.061", "Si 3.072 3.562 30.697", "C 1.531 0.889 22.518", "Si 3.070 1.777 23.146", "C 3.071 1.777 25.031", "Si 4.610 2.665 25.666", "C 4.610 2.666 27.559", "Si 3.072 1.778 28.187", "C 3.073 1.780 30.068", "Si 1.530 0.889 30.697", "Ti 1.595 2.641 34.884", "Ti 0.004 1.719 37.324", "Ti 1.540 4.451 32.690", "Ti 6.151 0.007 34.925", "Ti 1.598 4.483 37.323", "Ti 3.071 1.782 32.646", "Ti 0.006 0.009 39.563", "Ti 1.533 4.453 41.784", "Ti -0.002 0.020 43.996", "Ti 1.534 4.469 46.282", "Ti -0.005 0.026 48.515", "Ti -1.543 2.668 39.518", "Ti 3.079 1.792 41.770", "Ti -1.544 2.685 43.998", "Ti 3.073 1.803 46.282", "Ti -1.544 2.692 48.515", "Ti 3.081 0.020 39.518", "Ti -1.525 4.449 41.781", "Ti 3.074 0.023 43.998", "Ti -1.544 4.469 46.282", "Ti 3.073 0.026 48.515", "Ti 1.548 2.674 39.521", "Ti 0.003 1.801 41.783", "Ti 1.535 2.687 43.997", "Ti -0.005 1.803 46.282", "Ti 1.534 2.692 48.515", "H 3.073 3.580 49.447", "H 4.612 0.915 49.447", "H -0.005 3.580 49.447", "H 1.534 0.915 49.447", "F 6.155 3.559 36.098"]}, "notes_on_the_results": {"warnings": ["The clean cell has a built-in field, so its band edges are followed to the boundary, and in r²SCAN its barriers change by 0.02 eV for each Å by which that is placed differently.", "In r²SCAN the segregation energy from 4H-SiC changes by +1.04 eV at the lower density, so the main value isn't a lone dopant's."]}, "run_times": ["r²SCAN relaxation in our DFT code, 41 runs (120 to 121 atoms): 94 to 1,055 s each on 16 vCPUs (AMD EPYC).", "search of the dopant's sites with the learned potential PET-MAD (120 atoms): 307 s on 16 vCPUs (Intel Xeon).", "r²SCAN single point in our DFT code, 17 runs (120 to 121 atoms): 93 to 446 s each on 16 vCPUs (AMD EPYC).", "HSE06 single point in our DFT code, 7 runs (120 to 121 atoms): 173 to 607 s each on 32 vCPUs (AMD EPYC, Intel Xeon).", "run in our DFT code that needed a larger machine (121 atoms): 342 s on 32 vCPUs (AMD EPYC).", "HSE06 single point in our DFT code (121 atoms): 375 s on 60 vCPUs (Intel Xeon).", "r²SCAN relaxation in our DFT code, 4 runs (480 to 481 atoms): 293 to 880 s each on 32 vCPUs (AMD EPYC).", "r²SCAN single point in our DFT code, 4 runs (480 to 481 atoms): 290 to 772 s each on 32 vCPUs (AMD EPYC).", "r²SCAN band edges of a bulk crystal in our DFT code, 2 runs (8 atoms): 7 s each on 16 vCPUs (AMD EPYC).", "HSE06 band edges of a bulk crystal in our DFT code (8 atoms): 13 s on 16 vCPUs (AMD EPYC)."]}